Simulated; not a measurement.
{"formula": "K2HgSiS4", "space_group": "C2", "property": "spin–orbit splittings at the band edges", "method": {"name": "r²SCAN with spin–orbit coupling", "program": "dft", "known_error": "In our tests on 11 semiconductors with no atom heavier than tellurium, r²SCAN's split-off energies were typically 5% under the measured ones (in Carrier and Wei, arXiv:cond-mat/0403409), while its gaps are usually too narrow, and its spin splittings have had only one test against measurement (Sakano et al., arXiv:1205.3005)."}, "notes": ["The bands, and so the gap, were made self-consistent with spin–orbit coupling, with no atom moved.", "Coordinates of k are in the reciprocal axes of the conventional cell.", "The remaining notes are on the crystal's structure and ground state.", "The gap in r²SCAN+rVV10 is typically 20 to 30% too narrow, by our tests."], "structure": {"cell": {"a": 9.877, "b": 7.876, "c": 6.868, "beta": 131.14}, "sites": [["K", "2a", 0, 0, 0], ["K", "2b", 0, 0.8653, 0.5], ["Hg", "2a", 0, 0.5188, 0], ["Si", "2b", 0, 0.3525, 0.5], ["S", "4c", 0.1523, 0.5168, 0.4484], ["S", "4c", 0.1862, 0.2224, 0.8513]], "relaxed_in": "r²SCAN+rVV10", "starting_structure": "a calculated one from the Alexandria database"}, "values": {"r²SCAN_gap_without_the_coupling_eV": 2.6, "r²SCAN_gap_with_the_coupling_eV": 2.59, "valence_top_at": "near k = (0.01, 1, −0.03)", "conduction_bottom_at": "Γ", "valence_spin_splitting_meV": 7, "valence_spin_splitting_coefficient_α_eV_Å": 0.11, "conduction_spin_splitting_meV": 0, "conduction_spin_splitting_coefficient_α_eV_Å": "under 0.05"}, "ground_state": {"method": "r²SCAN+rVV10", "program": "dft", "energy_above_hull_meV_per_atom": 21, "magnetic_order": "none"}, "notes_on_the_results": {"notes": ["Without the coupling, neither edge is a threefold level that lies clear of the other bands, so no split-off energy is given.", "Spins at the valence edge: the band's two branches lie 7.3 meV apart. The edge lies 0.036 Å⁻¹ from the zone-boundary point k = (0, 1, 0), where time reversal makes them meet, and 2.1 meV higher than the band there. Near that point they part by 2αk, with a linear coefficient α of 0.11 eV Å roughly along [0 0 1], 0.07 along [3 0 2], and next to nothing at right angles to both. The spins turn the opposite way to k as k goes round the point, in Dresselhaus's pattern. Their component along any one axis makes up at most 71% of their squared length, with each direction of k weighted by its splitting squared. Rashba's pattern makes up 4% of the spins' squared length, with the same weights.", "Spins at the conduction edge: the band's two branches lie within 1 meV of each other. Near Γ they have no splitting that is linear in k, or one with a coefficient under 0.05 eV Å. The fit gives about 0.037, which is too small to be resolved here."]}, "run_times": {"this_property": ["r²SCAN single point, 2 runs (8 atoms): 9 s (45 k-points) and 27 s (192 k-points) on 4 vCPUs (Intel Xeon).", "r²SCAN single point with band energies, 3 runs (8 atoms, 45 k-points): from 11 s (bands at 15 k-points) to 24 s (bands at 116 k-points) on 4 vCPUs (Intel Xeon), summing to 48 s.", "r²SCAN+SOC single point with band energies (8 atoms, 45 k-points, with a search for the band edges over many further k-points): 32 s on 16 vCPUs (Intel Xeon).", "Together these used 14 vCPU-minutes."]}}